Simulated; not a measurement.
{"formula": "AgTeO3", "space_group": "P2_1/m", "property": "lattice thermal conductivity", "of": {"temperature_K": 300}, "method": {"name": "the phonons' Boltzmann equation with three-phonon, four-phonon and isotope scattering, and wave-like tunnelling between branches, on forces from r²SCAN", "program": "The DFT code, phono3py 4.13 and FourPhonon 1.3, with our own scripts for the force constants", "known_error": "In our tests near 300 K, some in PBEsol, crystals that were too anharmonic for this method or had imaginary modes came out at 0.3 to 4 times the measured value."}, "notes": ["The crystal is taken as perfectly ordered, and any mixing of its elements on one kind of site, as in a solid solution, would usually lower the conductivity, and greatly if their masses differ widely.", "An element's sites are numbered in the order in which the structure lists them.", "Wavevectors q are in the reciprocal axes of the conventional cell.", "The values leave out spin–orbit coupling.", "The remaining notes are on the crystal's structure and ground state.", "r²SCAN puts Cu's and Ag's filled d levels too high, so such a compound's gap is typically 0.8 to 1.5 eV too narrow, and can close."], "caution": "Some of these results are doubtful; see the notes after them.", "structure": {"cell": {"a": 5.484, "b": 7.414, "c": 6.94, "beta": 101.42}, "sites": [["Ag", "2a", 0, 0, 0], ["Ag", "2e", 0.4301, 0.25, 0.1775], ["Te", "2c", 0, 0, 0.5], ["Te", "2e", 0.5171, 0.25, 0.6816], ["O", "2e", 0.6614, 0.25, 0.9448], ["O", "2e", 0.9021, 0.25, 0.4367], ["O", "4f", 0.2271, 0.0108, 0.3253], ["O", "4f", 0.2626, 0.0639, 0.7224]], "relaxed_in": "r²SCAN", "starting_structure": "a calculated one from the Materials Project"}, "values": {"conductivity_W_per_m_K": null}, "ground_state": {"method": "r²SCAN", "program": "dft", "energy_above_hull_meV_per_atom": 0, "magnetic_order": "none"}, "notes_on_the_results": {"notes": ["The conductivity isn't settled, since at 300 K the calculated widths of its phonons are on average 16.8% of their frequencies, counting none as over 100%, and we trust this perturbation theory only up to 8%. Without four-phonon scattering, whose calculated rates are unsure once they are so high, the mean width would be 9.6%. The fitted force constants give no imaginary phonon.", "The solution itself came to 0.83 W/(m K), as a mean over directions. That and the figures below may be far off, and count as no values. In our tests, crystals that were too anharmonic mostly came out at 0.4 to 0.9 times their measured conductivities, but CuI at 4 times. The force constants were fitted to the forces in 70 randomly displaced supercells, with Born charges found by perturbation theory with r²SCAN.", "By direction, the solution came to 0.71 W/(m K) along a, 1.29 along b and 0.51 along c, and its principal values are 0.50, 0.71 and 1.29. The lowest lies 4° from the normal to a and b.", "The heat capacity is 2.41 MJ/(m³ K). In displacements as large as classical thermal motion's, the cubic forces are 15% of the harmonic ones. The strongest bonds set that figure, which says little of a loosely held atom. Over all the modes, most of which carry little heat, the phonons' widths are on average 16.8% of their frequencies, and would be 9.6% without four-phonon scattering. Four-phonon collisions make 17% of the scattering of those that carry the heat.", "Half of the heat is carried by phonons below 229 cm⁻¹, and nine tenths below 609, in a spectrum that reaches 764. Half is carried by free paths of over 0.71 nm, in modes that hold 12% of the heat capacity. Half is carried by phonons that are faster than 1.6 km/s, and half by those that live longer than 0.45 ps. These medians follow whichever modes still carry the heat, so more scattering can raise them. Those figures are of the mean over directions. In the worst one, half of the heat is carried by modes that hold 4.0% of the heat capacity, and the carriers' velocities have a median component that way of 0.90 km/s, and their lifetimes a median of 0.47 ps. In the best, those are 6.7%, 1.6 km/s and 0.45 ps.", "By frequency, in steps of 100 cm⁻¹ from zero, the shares of the heat are 15, 29, 16, 18, 8, 4 and 8%, with 3% above 700. By branch, counted from the lowest at each wavevector, the first 6 carry 1, 1, 3, 1, 2 and 0%, and the other 54 together 92%.", "These are the 8 modes with the largest shares of the heat on this mesh of 315 wavevectors, each with its number of equivalent wavevectors, its frequency, speed and lifetime, and their joint share: branch 5 at q = (0, 0, 1/7), ×2, 31 cm⁻¹, 4.3 km/s, 1.1 ps, 0.8%; branch 5 at q = (1/9, 0, −1/7), ×2, 38 cm⁻¹, 4.0 km/s, 1.2 ps, 0.7%; branch 3 at q = (0, 1/5, 0), ×2, 25 cm⁻¹, 2.4 km/s, 1.4 ps, 0.5%; branch 2 at q = (1/9, 0, 0), ×2, 17 cm⁻¹, 1.9 km/s, 2.8 ps, 0.4%; branch 3 at q = (0, 1/5, 1/7), ×4, 28 cm⁻¹, 2.2 km/s, 0.92 ps, 0.4%; branch 44 at q = (1/9, 0, −1/7), ×2, 430 cm⁻¹, 5.6 km/s, 0.56 ps, 0.3%; branch 2 at q = (1/9, 1/5, 0), ×4, 22 cm⁻¹, 1.7 km/s, 1.2 ps, 0.3%; branch 4 at q = (1/9, 0, 0), ×2, 29 cm⁻¹, 3.7 km/s, 0.49 ps, 0.3%. The modes nearest Γ also stand for the longer waves that the mesh misses, so their shares, and those of the lowest frequencies, depend on the mesh. The four-phonon rates are sampled at random, so the lifetime and share of a mode that is scattered mostly that way can be far off.", "It would be 12% higher without four-phonon scattering, the same with one isotope of each element, and the same by relaxation times. Tunnelling between modes gives 54% of it, or 0.45 W/(m K), which is left out of the shares of the heat above. In grains of 100 nm, whose walls scatter every phonon, it is 0.83 W/(m K), or 100% as much. Of the heat in those grains, tunnelling aside, half is carried below 230 cm⁻¹ and nine tenths below 609, and the lowest three branches carry 5%. With the bulk crystal's tunnelling, the conductivity within such a grain is 0.70 W/(m K) along a, 1.28 along b and 0.51 along c. Tunnelling isn't calculated again for the mean values without four-phonon scattering, with one isotope of each element and in grains, but is held at 0.45 W/(m K).", "By the fitted force constants, the lowest optical mode at Γ is 15 cm⁻¹, with 88% of its kinetic energy on Ag (78% on Ag1); and the lowest mode of the waves that double the cell, at q = (1/2, 0, 0), is 13 cm⁻¹, with 96% of its kinetic energy on Ag (79% on Ag1 and 18% on Ag2). Under 40 cm⁻¹ the fit can be off by tens of cm⁻¹, and can hide a weak instability.", "At 300 K its phonons are strongly damped. Heat then also shifts their frequencies, which is left out, and can change the value by a third or more.", "In its harmonic spectrum, by frozen waves, a mode at Γ or on the zone's boundary is too soft, beside the calculation's noise, to be sure of its frequency or that it's real."]}, "run_times": {"this_property": ["Drawing of randomly displaced supercells: 2 s on 4 vCPUs (Intel Xeon).", "r²SCAN single point, 74 runs: from 11 s (60 atoms, 2×2×2 k-mesh) to 72 s (100 atoms, 18 k-points) on 16 vCPUs (AMD EPYC), summing to 34 min.", "r²SCAN DFPT permittivity and Born charges with their ground state (20 atoms, 60 k-points, further k-points of its own for the field's response): 48 s on 16 vCPUs (AMD EPYC).", "phono3py and FourPhonon, phonon Boltzmann transport with three-phonon scattering and randomly sampled four-phonon processes, after a fit of force constants to given forces (20 atoms, 315 three-phonon q-points): 5.1 min on 16 vCPUs (AMD EPYC).", "Together these used 11 vCPU-hours."]}}